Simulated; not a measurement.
{"material": "amorphous SiO₂/largely crystalline HfO₂ with an oxide layer of 50% Tl and 50% Y", "family": "dipole layers between amorphous silica and largely crystalline hafnia", "design": {"dopant": "Y", "codopant": "Tl", "share": 50}, "added_cations_1e14_per_cm2": {"Tl": 3.63, "Y": 3.63}, "method": "Learned potentials made this structure. NEP89 quenched the two films, and PET-MAD relaxed them, and then, with every mass set to 25 u, melted the middle of the stack at 5000 K, held it at 3200 K for 4.5 ps, cooled it to 1400 K in 9 ps and then to 100 K, and relaxed it. r²SCAN at 500 eV (PAW, Γ point, dipole correction) then relaxed it for up to 12 steps, towards 0.12 eV/Å. Atoms tagged 0 stayed where the potentials put them, and those tagged 2 moved as one body. The undoped stacks' and crystalline oxides' values were calculated beforehand in the DFT code, with the same PAW files. A threshold shift is the vacuum step of a blank, which is the same stack with a layer of HfO₂, less this stack's.", "check_against_measurements": "This method missed its check: for six elements, differences between mean shifts were 0.32 V off, where 0.25 was allowed and predicting no change gives 0.44. That supports a large change's direction, and not its size. The other quantities are unchecked. No measured shift was compared for Tl. Measured with Y alone, in other stacks: −0.14 V for 0.1 nm of its oxide, and −0.22 V for 0.7 nm (Zheng et al., IEEE Transactions on Electron Devices, 2022).", "limits": "There is no silicon channel, gate metal or fixed charge, and the layer was put at the interface by hand. The potentials have no explicit long-range electrostatics. PET-MAD's energies favour large dipoles more than r²SCAN's do, so it probably exaggerates differences between layers. The slab's free faces can set its gap. The melt's height is fixed by an assumed volume for each oxide, which the added thickness mostly repeats.", "note": "This is one small glass. Its step scatters from glass to glass by 0.6 to 1.2 V, depending on the layer, so only the mean of many is a prediction. A state's shares are as the DFT code divides it among the atoms, and another division would give other shares.", "zero_of_the_shifts": "The blank only adds HfO₂ to HfO₂, which should shift nothing, yet its vacuum step lies 0.26 ± 0.05 V from that of the stack with no layer, for an unknown cause. So the zero of these shifts is unsure by about that much, and those from the blank were mostly more negative than the measured ones.", "threshold_shift_of_all_cells_V": {"mean": -0.823, "standard_error": 0.08, "cells": 124, "mean_from_the_stack_with_no_layer": -0.56}, "r2SCAN": {"vacuum_step_hafnia_less_silica_eV": -0.405, "slab_gap_eV": 3.296, "highest_filled_state_shares": {"Si": 0.0, "O": 0.73, "Hf": 0.04, "Tl": 0.22, "Y": 0.01}, "lowest_empty_state_shares": {"Si": 0.01, "O": 0.33, "Hf": 0.07, "Tl": 0.58, "Y": 0.01}, "threshold_shift_V": -1.074, "largest_force_left_eV_per_angstrom": 0.095, "dopants": {"Tl": {"effective_coordination_number": 3.16, "oxygen_bond_angstrom": 2.581, "share_of_its_oxygens_on_Si": 0.29, "share_of_its_oxygens_on_Hf": 0.71}, "Y": {"effective_coordination_number": 5.43, "oxygen_bond_angstrom": 2.234, "share_of_its_oxygens_on_Si": 0.17, "share_of_its_oxygens_on_Hf": 0.83}}, "Si_O_Si_bridges": 46, "oxygens_on_one_Si": 4, "O_O_bonds": 0}, "structure_from_the_learned_potentials": {"cell_angstrom": [10.5, 10.5, 29.0], "elements": "Si O Si O O O O O O Si O O Si O O O Si O O O Si O O O Si O O O O O Si O Si Si Si Si Si Si O O O O O Si Si O O O Si O O Si O Si Si O O Si O Si O O O O Si O O O O O Si O O Hf O O O O O O O O Hf Hf O Hf O O Hf O O O O O O O O O Hf Hf Hf Hf Hf Hf Hf O Hf O O O O O Hf Hf Hf Hf O O O Hf O O O Hf O O O Hf O O O O O Hf Hf O O O O Hf O Hf O O Tl Y O O Y O O O O Tl Y Tl Y Tl O O", "tags": "0010100110000100011111110000010100001110001101101101011001100100011011102112212211121121212121122212121112211112112122112222112222121221121212211111111111111111", "positions_angstrom": [[4.132, 8.754, 5.828], [2.688, 8.373, 5.126], [0.472, 8.71, 12.979], [7.721, 10.191, 6.189], [8.761, 6.035, 14.018], [3.812, 10.216, 6.435], [1.936, 1.716, 5.946], [4.248, 2.667, 10.111], [4.002, 9.417, 12.03], [5.612, 3.394, 6.539], [0.353, 2.418, 8.036], [10.269, 0.332, 6.542], [8.254, 7.881, 8.363], [9.451, 2.884, 10.211], [8.756, 3.938, 7.798], [3.432, 5.638, 8.246], [9.342, 2.672, 8.629], [2.252, 0.949, 10.583], [9.977, 5.778, 11.526], [6.584, 3.024, 13.601], [4.434, 8.903, 10.544], [5.663, 5.27, 9.989], [0.454, 2.002, 12.219], [1.396, 7.319, 12.701], [0.407, 1.832, 6.497], [3.043, 1.366, 8.215], [9.001, 9.326, 8.346], [4.945, 4.82, 6.116], [0.233, 7.231, 5.447], [10.149, 8.374, 11.544], [9.237, 6.753, 5.886], [3.435, 7.966, 9.69], [8.638, 3.799, 6.171], [2.546, 6.866, 8.871], [3.883, 5.871, 6.691], [1.753, 7.31, 5.973], [0.526, 6.975, 11.31], [9.473, 2.519, 11.784], [5.627, 0.978, 12.191], [9.83, 2.774, 5.67], [2.514, 5.866, 5.796], [5.71, 3.415, 8.144], [3.078, 1.305, 12.979], [4.364, 0.254, 12.934], [7.04, 8.724, 5.97], [9.055, 3.811, 12.692], [10.243, 8.826, 14.403], [8.46, 1.379, 8.151], [5.545, 3.623, 9.75], [1.248, 10.078, 12.696], [4.424, 7.41, 6.716], [8.767, 5.429, 12.552], [5.634, 8.903, 5.165], [6.585, 6.509, 10.563], [1.728, 0.983, 12.109], [9.16, 6.843, 7.509], [8.917, 5.226, 5.458], [3.593, 1.21, 9.702], [7.836, 7.09, 9.697], [3.354, 1.25, 6.647], [6.888, 8.104, 7.491], [1.37, 6.551, 9.981], [7.098, 3.296, 5.874], [4.581, 2.198, 6.135], [8.854, 0.055, 7.301], [4.566, 10.363, 9.763], [8.239, 1.504, 12.141], [1.863, 7.658, 7.593], [7.313, 5.894, 11.9], [5.701, 7.869, 10.834], [6.717, 2.172, 12.224], [8.114, 7.74, 5.223], [9.21, 1.434, 23.82], [6.902, 1.444, 18.319], [0.025, 4.802, 19.352], [6.401, 1.432, 23.87], [9.211, 4.936, 23.818], [8.051, 8.46, 20.078], [1.471, 3.183, 22.059], [3.966, 8.432, 23.821], [5.61, 10.405, 18.514], [10.472, 4.488, 16.312], [3.89, 6.846, 16.532], [0.005, 10.181, 23.447], [8.142, 10.196, 18.05], [3.827, 3.323, 19.72], [3.961, 1.439, 23.816], [5.343, 4.908, 20.094], [7.838, 1.433, 22.347], [7.855, 6.577, 18.284], [4.002, 6.682, 21.861], [2.984, 10.264, 18.183], [9.217, 8.434, 23.821], [5.531, 2.899, 18.643], [2.767, 6.616, 18.226], [3.958, 4.936, 23.822], [6.4, 4.932, 23.871], [3.996, 3.19, 21.861], [6.693, 4.744, 18.535], [5.255, 6.683, 23.447], [6.884, 8.474, 18.199], [2.59, 4.934, 22.345], [9.446, 3.136, 19.768], [9.433, 6.708, 19.654], [4.176, 6.525, 19.775], [6.721, 3.183, 22.058], [0.008, 6.683, 23.443], [0.005, 1.475, 19.503], [8.067, 4.878, 20.186], [7.985, 1.378, 20.197], [0.104, 9.946, 17.669], [9.247, 3.182, 21.864], [1.334, 5.064, 17.649], [9.462, 9.782, 16.087], [7.838, 4.933, 22.347], [4.08, 10.03, 19.798], [9.25, 10.182, 21.863], [1.152, 4.934, 23.868], [2.872, 8.486, 16.262], [9.499, 10.185, 19.651], [1.151, 1.432, 23.874], [6.407, 8.434, 23.873], [6.724, 10.182, 22.055], [5.251, 3.183, 23.445], [2.483, 3.496, 18.211], [6.481, 1.434, 16.39], [6.726, 6.684, 22.06], [5.258, 10.181, 23.445], [1.474, 10.184, 22.059], [4.001, 10.18, 21.864], [0.049, 8.444, 19.895], [9.251, 6.684, 21.861], [8.197, 3.1, 18.135], [2.594, 8.434, 22.347], [2.587, 1.434, 22.348], [3.281, 1.432, 20.249], [2.786, 4.998, 20.304], [1.477, 6.685, 22.053], [0.03, 6.828, 17.784], [0.001, 3.182, 23.447], [5.341, 8.186, 19.555], [7.843, 8.433, 22.348], [1.158, 8.432, 23.87], [2.864, 8.426, 20.222], [1.416, 4.459, 14.162], [4.432, 10.148, 16.469], [4.79, 10.284, 14.374], [8.135, 8.304, 16.267], [8.933, 6.164, 16.22], [7.211, 4.712, 16.316], [5.181, 5.961, 17.866], [2.646, 5.416, 15.952], [9.204, 1.055, 15.409], [1.468, 1.6, 17.041], [7.883, 2.727, 15.46], [5.718, 5.144, 14.417], [1.604, 8.51, 18.277], [7.032, 8.715, 13.826], [6.624, 3.044, 10.83], [5.515, 8.304, 16.65]]}, "structure_after_r2SCAN": {"cell_angstrom": [10.5, 10.5, 29.0], "elements": "Si O Si O O O O O O Si O O Si O O O Si O O O Si O O O Si O O O O O Si O Si Si Si Si Si Si O O O O O Si Si O O O Si O O Si O Si Si O O Si O Si O O O O Si O O O O O Si O O Hf O O O O O O O O Hf Hf O Hf O O Hf O O O O O O O O O Hf Hf Hf Hf Hf Hf Hf O Hf O O O O O Hf Hf Hf Hf O O O Hf O O O Hf O O O Hf O O O O O Hf Hf O O O O Hf O Hf O O Tl Y O O Y O O O O Tl Y Tl Y Tl O O", "tags": "0010100110000100011111110000010100001110001101101101011001100100011011102112212211121121212121122212121112211112112122112222112222121221121212211111111111111111", "positions_angstrom": [[4.132, 8.754, 5.828], [2.688, 8.373, 5.126], [0.555, 8.551, 12.886], [7.721, 10.191, 6.189], [8.888, 5.984, 13.884], [3.812, 10.216, 6.435], [1.936, 1.716, 5.946], [4.259, 2.635, 10.107], [4.015, 9.366, 11.978], [5.612, 3.394, 6.539], [0.353, 2.418, 8.036], [10.269, 0.332, 6.542], [8.254, 7.881, 8.363], [9.478, 2.862, 10.203], [8.756, 3.938, 7.798], [3.432, 5.638, 8.246], [9.342, 2.672, 8.629], [2.289, 0.874, 10.552], [9.983, 5.627, 11.383], [6.64, 2.871, 13.521], [4.461, 8.868, 10.504], [5.65, 5.232, 9.986], [0.464, 1.857, 12.179], [1.447, 7.15, 12.588], [0.407, 1.832, 6.497], [3.043, 1.366, 8.215], [9.001, 9.326, 8.346], [4.945, 4.82, 6.116], [0.233, 7.231, 5.447], [10.183, 8.239, 11.476], [9.237, 6.753, 5.886], [3.411, 7.963, 9.686], [8.638, 3.799, 6.171], [2.546, 6.866, 8.871], [3.883, 5.871, 6.691], [1.753, 7.31, 5.973], [0.526, 6.834, 11.235], [9.503, 2.413, 11.753], [5.614, 0.93, 12.033], [9.83, 2.774, 5.67], [2.514, 5.866, 5.796], [5.71, 3.415, 8.144], [3.096, 1.215, 12.948], [4.41, 0.2, 12.859], [7.04, 8.724, 5.97], [9.097, 3.698, 12.678], [10.385, 8.616, 14.329], [8.46, 1.379, 8.151], [5.549, 3.592, 9.745], [1.311, 9.928, 12.594], [4.424, 7.41, 6.716], [8.811, 5.315, 12.459], [5.634, 8.903, 5.165], [6.599, 6.458, 10.541], [1.758, 0.865, 12.074], [9.16, 6.843, 7.509], [8.917, 5.226, 5.458], [3.624, 1.17, 9.686], [7.843, 7.062, 9.679], [3.354, 1.25, 6.647], [6.888, 8.104, 7.491], [1.371, 6.452, 9.91], [7.098, 3.296, 5.874], [4.581, 2.198, 6.135], [8.854, 0.055, 7.301], [4.594, 10.318, 9.698], [8.261, 1.394, 12.042], [1.863, 7.658, 7.593], [7.347, 5.777, 11.832], [5.704, 7.813, 10.775], [6.748, 2.071, 12.121], [8.114, 7.74, 5.223], [9.472, 1.149, 23.593], [7.14, 1.18, 18.125], [0.272, 4.51, 19.108], [6.663, 1.146, 23.643], [9.473, 4.651, 23.591], [8.288, 8.194, 19.845], [1.733, 2.898, 21.832], [4.228, 8.147, 23.594], [5.854, 10.136, 18.329], [10.729, 4.263, 16.062], [4.118, 6.601, 16.32], [0.267, 9.896, 23.22], [8.385, 9.945, 17.849], [4.06, 3.034, 19.483], [4.223, 1.154, 23.589], [5.586, 4.634, 19.865], [8.1, 1.148, 22.12], [8.104, 6.298, 18.094], [4.264, 6.397, 21.634], [3.2, 10.006, 17.991], [9.478, 8.149, 23.594], [5.765, 2.629, 18.409], [2.996, 6.347, 18.0], [4.22, 4.651, 23.595], [6.662, 4.647, 23.644], [4.258, 2.904, 21.634], [6.93, 4.479, 18.326], [5.517, 6.398, 23.22], [7.132, 8.204, 18.007], [2.851, 4.649, 22.118], [9.682, 2.86, 19.543], [9.692, 6.434, 19.44], [4.403, 6.245, 19.551], [6.983, 2.898, 21.83], [0.27, 6.398, 23.216], [0.248, 1.21, 19.296], [8.316, 4.587, 19.962], [8.232, 1.105, 19.973], [0.343, 9.702, 17.469], [9.509, 2.897, 21.636], [1.593, 4.792, 17.421], [9.611, 9.606, 15.97], [8.1, 4.648, 22.12], [4.308, 9.743, 19.588], [9.512, 9.896, 21.636], [1.413, 4.648, 23.641], [3.098, 8.234, 16.05], [9.754, 9.925, 19.455], [1.412, 1.147, 23.647], [6.669, 8.149, 23.646], [6.986, 9.897, 21.828], [5.512, 2.898, 23.218], [2.738, 3.209, 17.948], [6.751, 1.124, 16.192], [6.988, 6.399, 21.833], [5.52, 9.896, 23.218], [1.736, 9.898, 21.832], [4.262, 9.895, 21.637], [0.286, 8.175, 19.689], [9.512, 6.399, 21.634], [8.434, 2.823, 17.897], [2.855, 8.149, 22.12], [2.849, 1.148, 22.121], [3.531, 1.154, 20.024], [3.026, 4.711, 20.062], [1.739, 6.4, 21.826], [0.282, 6.56, 17.583], [0.263, 2.897, 23.22], [5.561, 7.905, 19.314], [8.104, 8.148, 22.121], [1.419, 8.146, 23.643], [3.103, 8.136, 19.995], [1.611, 4.351, 13.898], [4.636, 9.913, 16.322], [4.913, 10.254, 14.269], [8.334, 8.05, 16.139], [9.178, 5.925, 16.051], [7.44, 4.473, 16.122], [5.43, 5.719, 17.644], [2.885, 5.175, 15.714], [9.476, 0.874, 15.249], [1.683, 1.341, 16.723], [8.1, 2.493, 15.288], [5.845, 4.906, 14.358], [1.833, 8.246, 18.057], [7.013, 8.365, 13.944], [6.67, 2.992, 10.759], [5.746, 8.066, 16.395]]}, "run_times": ["melt and quench of 2 cells with the learned potential PET-MAD, 64 runs (160 atoms): 2,143 to 5,660 s each on 4 vCPUs (AMD EPYC, Intel Xeon).", "r²SCAN relaxation, 124 runs (160 atoms): 97 to 1,588 s each on 16 vCPUs (AMD EPYC, Intel Xeon).", "HSE06 single point, 4 runs (160 atoms): 531 to 1,010 s each on 16 vCPUs (AMD EPYC, Intel Xeon)."]}